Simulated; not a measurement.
{"formula": "CuAgAu2", "space_group": "Pmm2", "property": "Bader charges", "method": {"name": "r²SCAN, with Bader's analysis of the density", "program": "our DFT code", "known_error": "In our tests on over 100 crystals, our DFT code's and VASP's mean charges of an element differed by 0.01 e in the median, and by about 0.3 e at most, in perchlorates, where our DFT code's match a calculation with all the electrons."}, "notes": ["A Bader charge is not an oxidation state: in a salt it's usually smaller, and in an alloy it also counts how the atoms share the space.", "Our own script averages the atoms' charges, and gives any maximum of the density on a bond between two like atoms of a non-metal or metalloid to those atoms.", "Electrons between the atoms, as in an electride, count as an atom's unless the density has a maximum there.", "The values leave out spin–orbit coupling."], "values": {"mean_charges_e": {"Cu": 0.34, "Ag": 0.21, "Au": -0.28}, "mean_basin_volumes_Å3": {"Cu": 12.2, "Ag": 14.9, "Au": 18.7}}, "structure": {"cell": {"a": 2.828, "b": 4.67, "c": 4.875}, "sites": [["Cu", "1a", 0, 0, 0], ["Ag", "1b", 0, 0.5, 0.3448], ["Au", "1c", 0.5, 0, 0.5031], ["Au", "1d", 0.5, 0.5, 0.8562]], "relaxed_in": "r²SCAN", "starting_structure": "a calculated one from the Alexandria database"}, "ground_state": {"method": "r²SCAN", "program": "our DFT code", "energy_above_hull_meV_per_atom": 58, "magnetic_order": "none"}, "notes_on_the_results": {"notes": ["The remaining notes are on the crystal's structure and ground state.", "The crystal lies 58 meV per atom above another structure of this formula, one from Alexandria in space group P4/mmm."]}, "run_times": {"this_property": ["Our DFT code, r²SCAN single point with Bader charges (4 atoms, 3,200 k-points): 76 s on 4 vCPUs (Intel Xeon)."]}}